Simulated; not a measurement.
{"formula": "Au2SnBi", "space_group": "R-3m", "property": "electric field gradients and quadrupole couplings", "method": {"name": "r²SCAN", "program": "dft", "known_error": "In our tests on 74 crystals, 83 quadrupole couplings of various elements lay typically 10% from the measured ones, and within 25% four times in five, though small ones can be far off."}, "notes": ["The gradients are for atoms at rest. Vzz is the tensor's principal value of largest size. A coupling is the size of eQVzz/h, for the isotope's tabulated quadrupole moment Q (Stone, IAEA, INDC(NDS)-0833, 2021, and for Bi arXiv:2503.19488). The gradients are calculated with harder PAW data than usual, which can change the gradients at elements other than Bi by about a tenth.", "Spin–orbit coupling is left out, which can move the gradients at and beside Au, Sn and Bi. In our tests it moved some heavy elements' by next to nothing, and Bi's in Bi₂Se₃ by over half."], "caution": "Some of these results are doubtful; see the notes after them.", "structure": {"cell": {"a": 4.114, "c": 19.795}, "sites": [["Au", "6c", 0, 0, 0.2561], ["Sn", "3a", 0, 0, 0], ["Bi", "3b", 0, 0, 0.5]], "relaxed_in": "r²SCAN", "starting_structure": "a calculated one from the Alexandria database"}, "values": {"sites": {"Sn": {"Vzz_1e21_V_per_m2": 4.69, "asymmetry": 0.0}, "Bi": {"Vzz_1e21_V_per_m2": -6.74, "asymmetry": 0.0, "Vzz_axis": "along c", "isotope": "209Bi", "quadrupole_coupling_size_MHz": 68.8, "highest_NQR_line_MHz": 11.5}}}, "ground_state": {"method": "r²SCAN", "program": "dft", "energy_above_hull_meV_per_atom": 37, "magnetic_order": "none"}, "notes_on_the_results": {"notes": ["By Löwdin's projections, Bi's p orbital along the axis of Vzz holds 1.09 electrons, and the two across it 1.07 each on average. These counts move charge from anions to cations, so they compare only between sites with like neighbours, and to about 0.03 electron. In our tests an imbalance of under 0.2 electron followed the gradient poorly.", "At Au and Sn, a coarser mesh of k-points may change the gradient by up to a quarter, or by 0.04 × 10²¹ V/m² where it is small.", "The remaining notes are on the crystal's structure and ground state.", "Another structure of this formula, one from Alexandria in space group Pmmn, lies 37 meV per atom below the crystal."]}, "run_times": {"this_property": ["r²SCAN single point with electric field gradients (4 atoms, 10,976 k-points, 800 eV cutoff): 21 s on 16 vCPUs (AMD EPYC).", "r²SCAN single point with electric field gradients (4 atoms, 4,000 k-points, 800 eV cutoff): 83 s on 4 vCPUs (Intel Xeon).", "r²SCAN single point (4 atoms, 2,048 k-points): 31 s on 4 vCPUs (Intel Xeon).", "Together these used 13 vCPU-minutes."]}}